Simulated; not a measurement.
{"title": "Selective deposition: binding and first reactions of Mo(CO)₆ [hexacarbonylmolybdenum] on 4H-SiC(0001), with one H on each top Si atom", "notation": "A star marks what is bound to the surface. CO is carbonyl.", "series": [{"series": "Selective deposition: Mo(CO)₆ [hexacarbonylmolybdenum] on each surface", "what_changes": "the surface"}, {"series": "Selective deposition: each precursor on 4H-SiC(0001), with one H on each top Si atom", "what_changes": "the precursor"}], "method": {"slab": "The slab was cut from the bulk crystal, with 4 bilayers and an H-capped back. The lowest bilayer and its H are held. For this record DFT relaxed all but the 36 held atoms of the slab's 120 (Si₄₈C₄₈H₂₄), in a periodic cell of 10.65 by 10.65 Å at 120° (0.98 nm²) that is 32.5 Å high.", "dft": "Plane-wave PAW DFT, with a cutoff of 540 eV (around which the plane waves fade out), the Γ point alone, Gaussian smearing of 0.01 eV and a dipole correction. Each gas is one molecule in a box, at the same cutoff. Structures were converged on r²SCAN+rVV10's own forces, to 0.03 eV/Å unless a doubt says otherwise, by our optimiser, in which a learned potential only chooses the next point. Each energy is then a single point with a search for lower electronic states, magnetic ones included. The values in HSE06-D3(BJ), optB88-vdW, rev-vdW-DF2 and ωB97M-V are such single points on r²SCAN+rVV10's structures, and not those methods' own minima or saddles.", "search_for_poses": "Poses of the whole molecule were proposed by the learned potential PET-MAD-S 1.6.0 and another learned potential, from 240 starts and by brief heating. DFT relaxed 6 of the lowest. The bound state is the lowest that stayed whole, of those and of the reactions' own starts, and a lower one may exist.", "search_for_reactions": "The sorts of reaction were chosen by rule, from the molecule's groups and the face's sites. Each was searched with the potential PET-MAD (PET-MAD-S 1.6, learned from r²SCAN without spin), with D3(BJ) added, from many docked starts at a few sites of each kind and from the lowest poses, by climbing from half-made bonds and by driving them. A second search with a learned potential proposed further paths. DFT followed the likeliest paths of the likeliest sorts, going by their tops and by how firmly their products are held. A product is its own path's, and a lower one may lie at another site. A saddle has a negative curvature in DFT, and was followed down on both sides. No barrier was searched for between the gas, the bound state and a path's own start. A lower path, or another reaction altogether, may exist.", "warnings": "The optimiser's points go through the program's interface for dynamics, which can warn of a trajectory's energy whenever the search jumps to an unrelated structure. A real change of electronic state at a given structure shows against its single point, and is then listed as a doubt.", "states": "All of these are r²SCAN+rVV10's, unless a key names another method. An atom's number is its place in the cell, and a bonded neighbour is any atom within about 1.3 times the sum of the covalent radii, which at a saddle can be a mere contact. Energies count from the surface before the step, with any arriving gas far away. An imaginary wavenumber is from DFT's curvature along a direction that the optimiser's model gave, so its size is a lower limit. A slab's gap and edges are those of the whole thin slab at its k-points, surface states and underside included, so they aren't the material's own. Where a molecule has no bound empty level, its LUMO is a state of its box. The dipole is the whole cell's, and is positive where its positive end is on top. Lists of vibrations hold the other atoms still, and so can give a smaller imaginary one. Positions are those of the molecule and the atoms that hold it, with the vacuum along +z."}, "known_errors": ["This method's transition states missed our check against measurements: r²SCAN+rVV10 put 18 of 19, mostly of small molecules on silicon and metals, lower against the gas than experiments do, and was off by 0.38 eV on average (76% of their mean size, or 3.7 decades in a rate at 250 °C), and rev-vdW-DF2 by 0.30 eV (59%). A second check judged r²SCAN+rVV10's mean errors by pass marks that we fixed beforehand. Its measurements are mostly of small molecules, and its desorptions mostly of weakly bound ones, near 200 K. The 55 free-energy barriers to desorption from metals were 22% off, mostly too high, which passes, but is no better than guessing one value for all (rev-vdW-DF2 was 30% off, mostly too low, and misses). Without Au and Ag r²SCAN+rVV10's error is 32%, which would miss. The 31 on bare oxides and graphite were 18% off, which passes (rev-vdW-DF2 was 29% off, and misses). The 20 prefactors of desorption were 1.5 decades off, mostly too high, which only just passes, but is no better than guessing one value for all. The 16 free-energy barriers to a first reaction on metals were 26% off, mostly too low, which misses (rev-vdW-DF2 was 26% off, mostly too low, and misses). The 14 free-energy barriers to a layer's decomposition on metals were 51% off, mostly too high, which misses, and is no better than guessing one value for all (rev-vdW-DF2 was 50% off, and misses). The worst was four times too high, in a perfect layer that left its fragments no free site, and 3 more layers gave no value. The 10 chances that a precursor reacts at a collision were 4.2 decades off, too high in 8, which misses, and is no better than guessing one value for all (rev-vdW-DF2 was 4.0 decades off, too high in 8, and misses). About half of those references are our estimates from the dose that saturates a face, whereas the calculation is for its best site. The 12 chances that H₂ or CH₄ reacts at a collision with a metal were 1.6 decades off, too high in 12, which passes (rev-vdW-DF2 was 1.0 decades off, too high in 10, and passes). The 43 full layers' densities were 27% off, which misses. On metals the outcome was right for 42 of 43 molecules that react on heating, and 18 of 27 that leave whole, which misses. Another 5 of its slowest cases hadn't ended. No rate was checked for a precursor of Mo, Ru or Hf, on a native oxide, or for any precursor on a layer.", "In r²SCAN+rVV10, 39 bound states moved by 0.02 eV on average (1% of the binding), and by 0.2 eV at most. The tops of 34 fastest reactions moved by 0.11 eV (11% of the barrier): four were lower by 0.1 to 0.5 eV, and three were higher, the worst by 0.8 and 1.2 eV. Once a slower reaction's top fell by 0.5 eV, which made it the fastest. Both searches share their potentials and their rules for sites, so they can miss the same path.", "Outside the rates, energies are electronic ones, extrapolated to no smearing, with no zero-point, thermal or entropy terms and no spin–orbit coupling. They hold for this slab and coverage, and the slab's size wasn't varied for this case.", "The face is one ideal slab, without steps, defects or impurities other than any that its description names, and it carries one such molecule in each cell.", "These are calculated steps on ideal slabs, and no forecast of whether or where a film grows, even where the methods agree. A rule that we built on such steps called 22 of 50 published cases of selective deposition rightly (44%), where always saying “no selectivity” gets 25."], "binding": {"value": {"quantity": "adsorption energy, which is negative where it binds. With its sign turned it's the barrier to desorption, if none lies in the way of adsorption", "eV": {"r²SCAN+rVV10": -0.29, "HSE06-D3(BJ)": -0.43, "optB88-vdW": -0.4, "rev-vdW-DF2": -0.26, "ωB97M-V": -0.36}, "agreement": "The slab's 5 methods with dispersion agree on the sign, and span 0.17 eV, or 59% of r²SCAN+rVV10's value."}, "relaxed_poses_above_the_lowest_in_r²SCAN+rVV10_eV": "0.00, 0.00, 0.00, 0.00, 0.00, 0.01. These are the relaxations' own energies, before any search for a lower magnetic state.", "held_by": "no bond or hydrogen bond, going by distances", "shortest_distances_Å": {"its O to the face's H": 2.8}, "states": {"the surface alone": {"bonded_neighbours_Å": {"H112": "Si88 1.49", "H118": "Si94 1.49"}, "bader_charges_e": {"H112": -0.69, "H118": -0.69}, "gap_eV": {"r²SCAN+rVV10": 2.84, "HSE06-D3(BJ)": 3.43}, "band_edges_from_the_vacuum_eV": {"r²SCAN+rVV10": {"highest_filled": -6.14, "lowest_empty": -3.3}, "HSE06-D3(BJ)": {"highest_filled": -6.51, "lowest_empty": -3.08}}, "dipole_e_Å": -1.05}, "the free molecule": {"bonded_neighbours_Å": {"Mo121": "C130 2.05, C122 2.05, C128 2.05, C126 2.05, C124 2.05, C132 2.05", "O131": "C130 1.14", "O133": "C132 1.14"}, "bader_charges_e": {"Mo121": 1.45, "O131": -1.18, "O133": -1.18}, "homo_lumo_gap_eV": {"r²SCAN+rVV10": 3.91, "HSE06-D3(BJ)": 4.64}}, "the bound molecule": {"bonded_neighbours_Å": {"H112": "Si88 1.49", "H118": "Si94 1.49", "Mo121": "C126 2.05, C122 2.05, C124 2.05, C132 2.05, C130 2.05, C128 2.06", "O131": "C130 1.14", "O133": "C132 1.14"}, "bader_charges_e": {"H112": -0.69, "H118": -0.69, "Mo121": 1.45, "O131": -1.18, "O133": -1.18, "sum over the atoms from the gas": -0.03}, "gap_eV": {"r²SCAN+rVV10": 2.84, "HSE06-D3(BJ)": 3.43}, "dipole_e_Å": -1.04}}, "vibrations": {"method": "r²SCAN+rVV10, harmonic, with imaginary wavenumbers written as negative", "moving_atoms": "C6MoO6", "zero_point_energy_less_the_reactants_eV": 0.01, "wavenumbers_per_cm": [2162, 2065, 2064, 2056, 2031, 2031, 622, 617, 617, 528, 527, 527, 485, 485, 484, 422, 406, 406, 390, 389, 389, 342, 340, 340, 85, 83, 83, 80, 79, 75, 58, 58, 57, 24, 24, 23, 20, 7, 7]}, "positions_Å": "Si88 -10.65 3.08 15.27; Si94 -5.33 3.07 15.27; H112 -10.66 3.08 16.76; H118 -5.33 3.06 16.76; Mo121 -7.99 4.62 20.87; C122 -7.15 6.06 22.06; O123 -6.67 6.86 22.73; C124 -9.67 4.62 22.05; O125 -10.60 4.62 22.71; C126 -7.17 3.16 22.05; O127 -6.71 2.34 22.70; C128 -8.84 6.10 19.72; O129 -9.32 6.94 19.11; C130 -6.29 4.61 19.71; O131 -5.33 4.60 19.11; C132 -8.84 3.15 19.71; O133 -9.32 2.31 19.10"}, "reactions": [{"sort": "loss of its CO to the gas", "equation": "Mo(CO)₆ → Mo(CO)₅* + CO", "reacting_bonds": {"where_the_path's_search_began": "at a SiH bonded to three C", "bonds_to_break": ["Mo121–C124"], "pairs_that_the_search_drew_together": ["Mo121–H119", "Mo121–Si95"], "bonds_free_to_break_or_stay": ["Si95–H119"]}, "outcome": "One saddle was found on the path.", "doubts": ["Some of these results are doubtful; see the notes after them."], "values": [{"quantity": "barrier, from the bound molecule to the highest saddle", "eV": {"r²SCAN+rVV10": 1.59, "HSE06-D3(BJ)": 1.47, "optB88-vdW": 1.5, "rev-vdW-DF2": 1.58, "ωB97M-V": 1.41}, "agreement": "The slab's 5 methods with dispersion span 0.18 eV, or 11% of r²SCAN+rVV10's value."}, {"quantity": "energy of the highest saddle, from the reactants apart", "eV": {"r²SCAN+rVV10": 1.3, "HSE06-D3(BJ)": 1.04, "optB88-vdW": 1.1, "rev-vdW-DF2": 1.32, "ωB97M-V": 1.05}, "agreement": "The slab's 5 methods with dispersion agree on the sign, and span 0.28 eV, or 22% of r²SCAN+rVV10's value."}, {"quantity": "reaction energy with all the products on the surface, from the reactants apart", "eV": {"r²SCAN+rVV10": 0.79, "HSE06-D3(BJ)": 0.43, "optB88-vdW": 0.58, "rev-vdW-DF2": 0.82, "ωB97M-V": 0.47}, "agreement": "The slab's 5 methods with dispersion agree on the sign, and span 0.39 eV, or 49% of r²SCAN+rVV10's value."}, {"quantity": "reaction energy with the by-product in the gas, from the reactants apart", "eV": {"r²SCAN+rVV10": 0.94, "HSE06-D3(BJ)": 0.62, "optB88-vdW": 0.79, "rev-vdW-DF2": 0.97, "ωB97M-V": 0.63}, "agreement": "The slab's 5 methods with dispersion agree on the sign, and span 0.35 eV, or 37% of r²SCAN+rVV10's value."}, {"quantity": "desorption energy of the by-product, which includes the surface's relaxation afterwards, with no barrier searched for", "eV": {"r²SCAN+rVV10": 0.15, "HSE06-D3(BJ)": 0.19, "optB88-vdW": 0.21, "rev-vdW-DF2": 0.15, "ωB97M-V": 0.17}, "agreement": "The slab's 5 methods with dispersion agree on the sign, and span 0.06 eV, or 40% of r²SCAN+rVV10's value."}], "states": [{"state": "the path's start", "is": "a minimum", "energy_eV": -0.29, "lengths_Å": {"Mo121–C124": 2.06, "Mo121–H119": 4.44, "Mo121–Si95": 5.85, "Si95–H119": 1.49}, "bonded_neighbours_Å": {"Si95": "H119 1.49, C80 1.88, C79 1.88, C83 1.88", "H119": "Si95 1.49", "Mo121": "C130 2.05, C132 2.05, C128 2.05, C122 2.06, C126 2.06, C124 2.06", "C124": "O125 1.14, Mo121 2.06"}, "bader_charges_e": {"Si95": 2.87, "H119": -0.69, "Mo121": 1.45, "C124": 0.93, "sum over the atoms from the gas": -0.02}, "gap_eV": {"r²SCAN+rVV10": 2.84, "HSE06-D3(BJ)": 3.43}, "dipole_e_Å": -1.04}, {"state": "the saddle", "is": "a saddle", "energy_eV": 1.3, "lengths_Å": {"Mo121–C124": 3.52, "Mo121–H119": 3.15, "Mo121–Si95": 4.6, "Si95–H119": 1.51}, "imaginary_wavenumber_per_cm": 54, "bonded_neighbours_Å": {"Si95": "H119 1.51, C79 1.88, C80 1.88, C83 1.88", "H119": "Si95 1.51", "Mo121": "C130 1.93, C126 2.04, C122 2.04, C132 2.05, C128 2.06", "C124": "O125 1.13"}, "bader_charges_e": {"Si95": 2.87, "H119": -0.7, "Mo121": 1.37, "C124": 1.17}, "gap_eV": {"r²SCAN+rVV10": 2.36, "HSE06-D3(BJ)": 3.01}, "dipole_e_Å": -1.48}, {"state": "the path's end", "is": "a minimum", "energy_eV": 0.79, "lengths_Å": {"Mo121–C124": 4.8, "Mo121–H119": 2.09, "Mo121–Si95": 3.62, "Si95–H119": 1.53}, "bonded_neighbours_Å": {"Si95": "H119 1.53, C83 1.87, C79 1.87, C80 1.87", "H119": "Si95 1.53, Mo121 2.09", "Mo121": "C130 1.95, C122 2.04, C126 2.04, C132 2.05, C128 2.05, H119 2.09", "C124": "O125 1.13"}, "bader_charges_e": {"Si95": 2.87, "H119": -0.7, "Mo121": 1.36, "C124": 1.2}, "gap_eV": {"r²SCAN+rVV10": 2.28, "HSE06-D3(BJ)": 2.83}, "dipole_e_Å": -1.59}, {"state": "the surface after the step", "is": "a minimum", "lengths_Å": {"Mo121–H119": 2.09, "Mo121–Si95": 3.62, "Si95–H119": 1.53}, "bonded_neighbours_Å": {"Si95": "H119 1.53, C79 1.87, C83 1.87, C80 1.87", "H119": "Si95 1.53, Mo121 2.09", "Mo121": "C130 1.95, C122 2.04, C128 2.05, C126 2.05, C132 2.05, H119 2.09"}, "bader_charges_e": {"Si95": 2.87, "H119": -0.7, "Mo121": 1.35}, "gap_eV": {"r²SCAN+rVV10": 2.23, "HSE06-D3(BJ)": 2.78}, "band_edges_from_the_vacuum_eV": {"r²SCAN+rVV10": {"highest_filled": -6.58, "lowest_empty": -4.36}, "HSE06-D3(BJ)": {"highest_filled": -6.94, "lowest_empty": -4.16}}, "dipole_e_Å": -1.62}, {"state": "the leaving gas", "is": "a molecule of CO", "bonded_neighbours_Å": {"C124": "O125 1.13"}, "bader_charges_e": {"C124": 1.21}, "homo_lumo_gap_eV": {"r²SCAN+rVV10": 7.82, "HSE06-D3(BJ)": 9.19}}], "vibrations_at_its_top": {"method": "r²SCAN+rVV10, harmonic, with imaginary wavenumbers written as negative", "moving_atoms": "C6MoO6", "zero_point_energy_less_the_reactants_eV": -0.05, "wavenumbers_per_cm": [2179, 2132, 2048, 2012, 2006, 2003, 638, 604, 602, 559, 554, 537, 502, 486, 419, 410, 387, 385, 368, 360, 343, 199, 101, 100, 98, 86, 78, 73, 66, 65, 55, 41, 33, 28, 19, 17, 15, 10, -55]}, "positions_Å": {"the saddle": "C79 4.44 4.61 14.66; C80 4.44 7.69 14.66; C83 7.10 6.15 14.66; Si95 5.32 6.15 15.27; H119 5.31 6.13 16.78; Mo121 4.70 5.34 19.76; C122 2.89 6.08 19.19; O123 1.81 6.44 19.00; C124 7.93 6.46 18.95; O125 8.85 6.74 19.53; C126 4.06 3.47 19.25; O127 3.67 2.41 19.07; C128 5.27 7.21 20.40; O129 5.55 8.24 20.81; C130 3.87 5.05 21.48; O131 3.37 4.89 22.50; C132 6.38 4.47 20.55; O133 7.25 3.95 21.07", "the surface after the step": "C79 4.44 4.61 14.67; C80 4.44 7.69 14.66; C83 7.10 6.15 14.67; Si95 5.33 6.15 15.25; H119 5.33 6.16 16.78; Mo121 5.31 6.16 18.87; C122 3.38 6.80 19.04; O123 2.31 7.14 19.28; C126 4.60 4.24 18.98; O127 4.18 3.19 19.16; C128 5.99 8.08 19.01; O129 6.37 9.14 19.20; C130 5.30 6.15 20.82; O131 5.30 6.15 21.97; C132 7.25 5.52 19.04; O133 8.32 5.20 19.28"}, "notes_on_the_results": {"doubts": ["At the saddle none of the step's own bonds is clearly forming or breaking: each is either well beyond a bond's length or little changed by the unstable mode, in which C124 moves most. So it's either a very loose saddle or that of another motion on the way, such as a group's turning. Values that rest on it are this path's, and a better path may lie lower."]}}], "rates": {"about": "Rates are by transition-state theory, from each named method's energies on r²SCAN+rVV10's structures, with a value for each temperature. The spread is the range of the methods' logarithms. rev-vdW-DF2 and optB88-vdW are close kin, so their agreement shows little. Gases are ideal, with their translation, rigid rotation, symmetry number and spin. Calculated vibrations are r²SCAN+rVV10's harmonic ones, of the whole molecule and of the surface's light atoms that it engages. A small imaginary one counts as real, and any under 50 cm⁻¹ is raised to that. Every site is taken to cover 0.2 nm², to match the calculated one, to ignore its neighbours and to trap each molecule that strikes it while it's empty. Desorption follows from that by detailed balance. “At once” marks a constant over kT/h, about 10¹³ s⁻¹, where this theory fails and no spread is given. A reaction's rate is how fast an unreacted site is converted for good, if that were its only reaction. A product can fall back until its by-product leaves, or until a further step uses it up, which is assumed to take a second. Only the time that a site spends unreacted is counted, so a rate can exceed that step's. The rate includes the wait for a molecule, so it can't exceed the collisions, and methods that all reach that limit may still differ on the barrier. Tunnelling, other conformers and a weakly bound molecule's free gliding are left out, so the spread isn't the whole error. These are single steps on an ideal face, and not rates of growth.", "celsius": [150, 250, 350, 450], "gas_pressure_Pa": 10, "log10_collisions_with_a_site_per_second": [4.2, 4.2, 4.1, 4.1], "the_whole_molecule": {"vibrations": "calculated", "entropy_of_adsorption_J_per_mol_K_at_250_C_and_1_bar": -161, "desorption": {"log10_rate_constant_per_second": {"r²SCAN+rVV10": ["at once", "at once", "at once", "at once"], "rev-vdW-DF2": ["at once", "at once", "at once", "at once"], "optB88-vdW": [12.9, "at once", "at once", "at once"], "HSE06-D3(BJ)": [12.6, "at once", "at once", "at once"], "ωB97M-V": ["at once", "at once", "at once", "at once"]}}, "log10_share_of_sites_taken_if_it_did_not_react": {"r²SCAN+rVV10": [-10.0, -10.5, -10.8, -11.0], "rev-vdW-DF2": [-10.3, -10.7, -11.0, -11.2], "optB88-vdW": [-8.7, -9.4, -9.9, -10.2], "HSE06-D3(BJ)": [-8.4, -9.2, -9.7, -10.0], "ωB97M-V": [-9.2, -9.8, -10.2, -10.5], "spread": [1.9, 1.5, 1.3, 1.2]}}, "reactions": [{"equation": "Mo(CO)₆ → Mo(CO)₅* + CO", "vibrations": "calculated", "over_its_transition_state_from_the_bound_molecule": {"log10_prefactor_per_second_at_250_C": 13.9, "arrhenius_activation_energy_eV_at_250_C": {"r²SCAN+rVV10": 1.58, "rev-vdW-DF2": 1.57, "optB88-vdW": 1.49, "HSE06-D3(BJ)": 1.46, "ωB97M-V": 1.4}, "log10_rate_constant_per_second": {"r²SCAN+rVV10": [-4.9, -1.3, 1.1, 2.9], "rev-vdW-DF2": [-4.8, -1.3, 1.2, 2.9], "optB88-vdW": [-3.9, -0.5, 1.8, 3.5], "HSE06-D3(BJ)": [-3.5, -0.2, 2.1, 3.7], "ωB97M-V": [-2.8, 0.4, 2.6, 4.1], "spread": [2.1, 1.7, 1.5, 1.2]}}, "log10_reverse_rate_constant_per_second": {"r²SCAN+rVV10": [5.7, 6.9, 7.8, 8.3], "rev-vdW-DF2": [5.9, 7.1, 7.8, 8.4], "optB88-vdW": [5.6, 6.9, 7.7, 8.3], "HSE06-D3(BJ)": [4.5, 5.9, 6.9, 7.6], "ωB97M-V": [4.9, 6.2, 7.2, 7.8], "spread": [1.4, 1.2, 0.9, 0.8]}, "desorption_of_its_by_product": {"log10_prefactor_per_second_at_250_C": 13.5, "arrhenius_activation_energy_eV_at_250_C": {"r²SCAN+rVV10": 0.06, "rev-vdW-DF2": 0.06, "optB88-vdW": 0.12, "HSE06-D3(BJ)": 0.1, "ωB97M-V": 0.08}, "log10_rate_constant_per_second": {"r²SCAN+rVV10": [12.8, 13.0, 13.1, 13.1], "rev-vdW-DF2": [12.8, 12.9, 13.0, 13.1], "optB88-vdW": [12.1, 12.4, 12.6, 12.7], "HSE06-D3(BJ)": [12.3, 12.6, 12.7, 12.8], "ωB97M-V": [12.6, 12.8, 12.9, 12.9], "spread": [0.7, 0.6, 0.5, 0.4]}}, "log10_chance_that_a_colliding_molecule_reacts_before_it_leaves": {"r²SCAN+rVV10": [-19.1, -16.0, -13.8, -12.2], "rev-vdW-DF2": [-19.3, -16.1, -13.9, -12.3], "optB88-vdW": [-16.7, -14.0, -12.1, -10.8], "HSE06-D3(BJ)": [-16.0, -13.5, -11.7, -10.4], "ωB97M-V": [-16.1, -13.5, -11.8, -10.4], "spread": [3.3, 2.6, 2.2, 1.9]}, "log10_rate_per_site_per_second": {"r²SCAN+rVV10": [-14.9, -11.8, -9.7, -8.1], "rev-vdW-DF2": [-15.1, -12.0, -9.8, -8.2], "optB88-vdW": [-12.5, -9.9, -8.0, -6.7], "HSE06-D3(BJ)": [-11.8, -9.3, -7.6, -6.3], "ωB97M-V": [-11.9, -9.4, -7.6, -6.4], "spread": [3.3, 2.7, 2.2, 1.9]}}]}, "notes_on_the_results": {"doubts": ["It ends on a hexagonally stacked bilayer, which is one of this polytype's two sorts of terrace."]}, "run_times": ["placing of the adsorbate's starts, by geometry alone: 4 s on 4 vCPUs (AMD EPYC).", "relaxations with a learned potential, and not DFT, 2 runs (133 atoms): 5 to 55 s each on one shared H100.", "anneals by molecular dynamics, and relaxations with a learned potential, and not DFT, 2 runs (131 to 133 atoms): 34 to 55 s each on one shared H100.", "search for poses with the learned potential PET-MAD-S 1.6.0 and D3 (133 atoms): 1,324 s on 16 vCPUs (AMD EPYC).", "r²SCAN+rVV10 relaxation, with the learned potential PET-MAD choosing the steps, 10 runs (120 to 133 atoms): 62 to 199 s each on 16 vCPUs (AMD EPYC, Intel Xeon).", "r²SCAN+rVV10 single point, with a search for lower electronic states, 8 runs (120 to 133 atoms): 46 to 278 s each on 16 vCPUs (AMD EPYC, Intel Xeon).", "r²SCAN+rVV10 relaxation of a molecule in the DFT code, with the learned potential PET-MAD choosing the steps, 2 runs (2 to 13 atoms): 47 to 85 s each on 8 vCPUs (AMD EPYC, Intel Xeon).", "r²SCAN+rVV10 single point of a molecule in the DFT code, with a search for lower electronic states, 2 runs (2 to 13 atoms): 46 to 55 s each on 8 vCPUs (AMD EPYC, Intel Xeon).", "search for the step's paths with the learned potential PET-MAD and D3(BJ) (133 atoms): 4,196 s on 16 vCPUs (AMD EPYC).", "first guesses at the step's saddles with the learned potential PET-MAD and D3(BJ) (133 atoms): 435 s on 16 vCPUs (Intel Xeon).", "searches for saddles and their ends with a learned potential, and not DFT, 3 runs (133 atoms): 44 to 362 s each on one shared H100.", "turning groups about their bonds, with no energies: 3 s on 4 vCPUs (Intel Xeon).", "checks of the proposed structures with the learned potential PET-MAD and D3(BJ) (133 atoms): 276 s on 8 vCPUs (AMD EPYC).", "r²SCAN+rVV10 search for saddles and their ends in the DFT code, with the learned potential PET-MAD choosing the steps (133 atoms): 1,126 s on 32 vCPUs (AMD EPYC).", "rev-vdW-DF2 single point of a molecule in the DFT code, with a search for lower electronic states, 2 runs (2 to 13 atoms): 25 to 45 s each on 8 vCPUs (AMD EPYC, Intel Xeon).", "optB88-vdW single point of a molecule in the DFT code, with a search for lower electronic states, 2 runs (2 to 13 atoms): 25 to 46 s each on 8 vCPUs (AMD EPYC, Intel Xeon).", "HSE06-D3(BJ) single point of a molecule in the DFT code, with a search for lower electronic states (13 atoms): 9 s on one H200.", "ωB97M-V single point of a molecule in the DFT code, with a search for lower electronic states (13 atoms): 17 s on one H200.", "HSE06-D3(BJ) single point of a molecule in the DFT code, with a search for lower electronic states (2 atoms): 47 s on 8 vCPUs (Intel Xeon).", "ωB97M-V single point of a molecule in the DFT code, with a search for lower electronic states (2 atoms): 101 s on 8 vCPUs (Intel Xeon).", "rev-vdW-DF2 single point, with a search for lower electronic states, 2 runs (120 to 133 atoms): 33 to 67 s each on 16 vCPUs (AMD EPYC).", "optB88-vdW single point, with a search for lower electronic states, 2 runs (120 to 133 atoms): 49 to 73 s each on 16 vCPUs (AMD EPYC, Intel Xeon).", "HSE06-D3(BJ) single point, with a search for lower electronic states, 2 runs (120 to 133 atoms): 178 to 360 s each on 16 vCPUs (AMD EPYC, Intel Xeon).", "ωB97M-V single point, with a search for lower electronic states, 2 runs (120 to 133 atoms): 419 to 914 s each on 16 vCPUs (AMD EPYC, Intel Xeon).", "rev-vdW-DF2 single points on 4 structures in the DFT code, with a search for lower electronic states (133 atoms): 504 s on 16 vCPUs (Intel Xeon).", "optB88-vdW single points on 4 structures in the DFT code, with a search for lower electronic states (133 atoms): 184 s on 16 vCPUs (AMD EPYC).", "HSE06-D3(BJ) single points on 4 structures in the DFT code, with a search for lower electronic states (133 atoms): 1,980 s on 16 vCPUs (Intel Xeon).", "ωB97M-V single points on 4 structures in the DFT code, with a search for lower electronic states (133 atoms): 4,891 s on 16 vCPUs (Intel Xeon).", "r²SCAN+rVV10 force constants by finite differences in the DFT code, 5 runs (120 to 133 atoms): 143 to 2,394 s each on 16 vCPUs (AMD EPYC, Intel Xeon).", "r²SCAN+rVV10 force constants by finite differences in the DFT code, 2 runs (2 to 13 atoms): 45 to 432 s each on 8 vCPUs (AMD EPYC)."]}